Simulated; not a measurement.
{"kind": "the pinning of a ferroelectric domain wall by a point defect", "material": "ZrO₂", "phase": "the polar orthorhombic phase (Pca2₁), with its long axis a, its polar and spacer layers of oxygen stacked along b, and its polar axis c. Its non-polar parent is taken as the cubic fluorite", "condition": "on its own relaxed lattice", "wall": "180° wall on (100), with the tetragonal pattern kept and the polar layers in register", "domains": "B is A under the operation (−a,b,−c) about a cation's site of the cubic fluorite. The tetragonal pattern is the oxygen columns' alternating shift along a.", "route": "As the wall moves, each oxygen stays within its own tetrahedron of cations.", "defect": "Gd in place of Zr, with a charge of −1", "site": "at (0, 0, 0) of the non-polar parent's cell", "method": "Plane-wave PAW DFT at 0 K, with no applied field and no zero-point energy, in our DFT code, whose builds are named with the runs below. The main method is r²SCAN+rVV10, on whose forces the structures were relaxed. The periodic cell has 192 sites and two walls, and is 42 Å long. Its vectors are held at the clean cell's, midway through a step. The defect repeats every 7.2 Å along the wall, one to 51 Å², and every energy is for that area. A uniform background balances its charge, with no correction. Its images make a charged sheet, whose field can attract a wall that is more polarisable than a domain. One wall was put at 6 places, 2.6 Å apart. At each, the defect began on its own site, wherever the switching had carried that, and its diffusion wasn't searched. Deep in a domain the defect lies 11.9 Å or more from either wall. Each time DFT relaxed it, the learned potential PET-MAD then relaxed 11 shaken copies, and DFT tried the lowest other forms that it found, and those from the wall's other places, if any. PET-MAD also relaxed up to 10 starts each time with one nearby oxygen moved by about 1 Å. DFT tried up to three low forms from those, and any like forms from the other places, short of a hop, which lowered none of the structures. A wall's stated distance leaves out any slide or lean of under a fifth of a step. At its lowest place, the host's moves and any empty site count from a clean cell whose wall lies only about there, which can shift them by 0.1 Å or more. A climbing elastic band joins each place to the next. It began on the clean wall's path, and on another too where PET-MAD found a lower one from other orders of the moving rows. The values in r²SCAN, PBEsol, LDA and HSE06 are single points on the main method's structures, stretched to each one's own lattice, which tend to agree better than separate relaxations would. Our DFT code's energies are on a shifted 2×2×1 k-mesh, at a cutoff of 540 eV (510 in HSE06). Its search for lower electronic states was on for each of those points, which were closed shells, without spin. Gd's 4f shell is held in the core, as in a 3+ ion.", "numerical_checks": "For 55 cases in AlN, GaN and ZnO, a cell of 1.5 or 2 times the area, with longer columns, changed 54 bindings by 0.012 eV on average (7% of their mean size, and 0.15 eV at most, though some under 0.04 eV rose by half or more), and one by 0.22 eV, or 46% (GaN's N vacancy with a charge of +3, which took another form in the wider cell). But the barrier through the defect, less the clean wall's, fell in 46 of the 47 that have one, on average by about 100% of its mean size, and in nine enough to change its sign. For three defects in PbTiO₃, at 2.25 times the area, those two changes were 27% and 87%. For six at HfO₂'s Pbca wall, at twice the area, they were 7% and 104%, and for a charged vacancy the second changed sign. At another of HfO₂'s (010) walls three bindings fell by 8 to 38%, most for a charged vacancy that had held the wall partway through a step. So barriers, and such bindings, hold only for the cell that is named. Other walls of fluorites, and the niobates, hadn't been compared so. In 16 cases VASP's bindings on the same structures differed by 4% on average. Three times as many shaken copies changed none of 15 defects in AlN, HfO₂ and PbTiO₃ by over 1 meV, but shakes can miss a lower form altogether. Only fluorites can have had such starts, and the method says if they did. ", "series": ["The 180° wall on (100), with the tetragonal pattern kept and the polar layers in register, moving so that each oxygen stays within its own tetrahedron of cations, in ZrO₂, on its own relaxed lattice, with a defect at (0, 0, 0) of the non-polar parent's cell, in a supercell of 192 sites, changing the defect", "The 180° wall on (100), with the tetragonal pattern kept and the polar layers in register, moving so that each oxygen stays within its own tetrahedron of cations, with Gd in place of a cation, with a charge of −1, at (0, 0, 0) of the non-polar parent's cell, in a supercell of 192 sites, changing the crystal"], "lab_check": "No measured wall energy, barrier or binding energy was found for HfO₂ or ZrO₂, so these values are unchecked. Of the first twelve 180° walls calculated in Hf₀.₅Zr₀.₅O₂, the main method's lowest is the one that is locally Pbca, which is the one that has been imaged (PMC8814215). That is a weak test, since earlier calculations agree. A preprint's line scans find more La at two of HfO₂'s walls than in the domains (arXiv:2603.15041), and our mark, set beforehand, was that La paired with a vacancy binds by over 0.05 eV at more than half of the walls. It does so at four of the six that were calculated, one of them by only 0.07 eV, and the other two give no binding, since the vacancy hops. That too is weak, as it tests only a sign, and our rule for telling a hop was settled after those runs.", "doubts": ["A free wall's step shifts one domain by 0.6 Å against the other. The fixed cell hinders that, which favours places midway through a step.", "Some of these results are doubtful; see the notes after them."], "frame": "The wall lies in the xy plane, with the domain A above it and B below, and a step moves it upwards, so that B grows. From the non-polar parent, A's cations are shifted against its anions towards +x, and B's towards −x, and at a 90° wall both towards +z as well. A row is a line of atoms along x.", "meanings": "The binding energy is how far the lowest of the wall's places lies below the defect deep in the domain that it prefers. It's about zero or negative for a defect that repels the wall. The highest climb is the largest rise from any place to a later one as the wall passes, where steps beyond those calculated are taken to have the clean barrier.", "binding_energy_eV": {"r²SCAN+rVV10": 0.081, "r²SCAN": 0.086, "PBEsol": 0.073, "LDA": 0.066, "HSE06": 0.089}, "energy_deep_in_B_less_that_deep_in_A_eV": {"r²SCAN+rVV10": 0.005, "r²SCAN": 0.004, "PBEsol": 0.004, "LDA": 0.004, "HSE06": 0.003}, "clean_wall's_barrier_eV": {"r²SCAN+rVV10": 0.171, "r²SCAN": 0.182, "PBEsol": 0.198, "LDA": 0.186, "HSE06": 0.21}, "barrier_of_the_step_through_the_defect_upwards_and_downwards_eV": {"r²SCAN+rVV10": [0.007, 0.007], "PBEsol": [0.013, 0.017], "LDA": [0.027, 0.03], "HSE06": [0.0]}, "highest_climb_to_pass_the_defect_upwards_and_downwards_eV": {"r²SCAN+rVV10": [0.257, 0.252], "r²SCAN": [0.272, 0.268], "PBEsol": [0.275, 0.271], "LDA": [0.257, 0.252], "HSE06": [0.301, 0.299]}, "as_the_wall_passes": {"energies_eV": {"r²SCAN+rVV10": [0.0, -0.014, 0.158, -0.08, 0.076, 0.01, 0.017, 0.01, 0.075, -0.081, 0.156, -0.012, 0.005], "r²SCAN": [0.0, -0.015, 0.165, -0.084, 0.09, 0.021, 0.019, 0.02, 0.089, -0.086, 0.163, -0.013, 0.004], "PBEsol": [0.0, -0.013, 0.188, -0.072, 0.118, 0.043, 0.056, 0.04, 0.117, -0.073, 0.187, -0.011, 0.004], "LDA": [0.0, -0.013, 0.177, -0.066, 0.097, 0.02, 0.048, 0.018, 0.096, -0.065, 0.177, -0.01, 0.004], "HSE06": [0.0, -0.018, 0.187, -0.086, 0.117, 0.041, 0.041, 0.04, 0.116, -0.089, 0.184, -0.017, 0.003]}}, "in_r²SCAN+rVV10": {"clean_wall_energy_mJ_per_m2": 215, "single_domain": {"lattice_Å": {"a": 5.271, "b": 5.06, "c": 5.083}, "change_of_polarisation_as_the_wall_passes_by_Berry_phases_µC_per_cm2": 107.4}, "deep_in_A": {"Gd in place of Zr": {"distances_to_the_nearest_counter_ions_Å": [2.17, 2.25, 2.31, 2.31, 2.32, 2.37, 2.37, 3.15], "Bader_charge": 2.2}, "furthest_move_of_a_host_atom": "O, by 0.20 Å"}, "deep_in_B": {"Gd in place of Zr": {"distances_to_the_nearest_counter_ions_Å": [2.17, 2.25, 2.31, 2.31, 2.32, 2.37, 2.37, 3.15], "Bader_charge": 2.2}, "furthest_move_of_a_host_atom": "O, by 0.20 Å"}, "at_the_lowest_of_the_wall's_places": {"Gd in place of Zr": {"distances_to_the_nearest_counter_ions_Å": [2.19, 2.25, 2.29, 2.31, 2.34, 2.39, 2.4, 2.87], "Bader_charge": 2.21}, "furthest_move_of_a_host_atom": "O, by 0.21 Å"}}, "from_the_last_filled_level_to_the_first_empty_one_on_the_k-mesh_deep_in_A_deep_in_B_and_at_the_lowest_place_eV": {"about": "The charged sheet bends the bands across this cell, which can narrow these by 1 eV or more, and in a squat cell its images can widen them. So they're neither the crystal's gap nor a lone defect's level.", "r²SCAN+rVV10": [3.9, 3.86, 3.82], "HSE06": [4.98, 4.95, 4.9], "with_the_walls_and_no_defect": {"r²SCAN+rVV10": 4.37, "HSE06": 5.52}}, "structure_in_r²SCAN+rVV10": {"about": "The atoms within 3.9 Å of the defect at the lowest of the wall's places, in Å from it.", "atoms": ["Gd 0.000 0.000 0.000", "O -0.945 -1.718 0.979", "O 1.307 1.172 1.404", "O 1.955 -0.975 -0.693", "O -0.815 -0.995 -1.913", "O -1.329 1.505 -1.198", "O -1.322 1.106 1.654", "O 1.295 1.472 -1.388", "O 1.551 -1.485 1.903", "O -3.273 -0.923 -0.628", "Zr 2.547 0.079 -2.381", "Zr 2.483 2.435 0.260", "Zr -2.577 0.088 -2.386", "Zr -2.545 2.418 0.245", "Zr -0.001 2.439 2.621", "O -0.776 3.405 0.824", "Zr -0.022 2.423 -2.705", "Zr 2.538 -2.642 0.245", "Zr -2.600 -2.625 0.260", "Zr -0.042 -2.694 2.581", "Zr -0.022 -2.631 -2.705", "Zr 2.454 0.046 2.900", "Zr -2.580 0.049 2.904"]}, "notes_on_the_results": {"doubts": ["The clean barrier in this cell is 16% below that of the same wall in its narrowest cell, for equal areas."]}, "run_times": ["r²SCAN+rVV10 relaxation of the unit cell in our DFT code, with starts or steps proposed by the learned potential PET-MAD, and its Berry phases (12 atoms): 42 s on 8 vCPUs (AMD EPYC).", "r²SCAN+rVV10 relaxations and elastic bands of a clean wall in our DFT code, with starts or steps proposed by the learned potential PET-MAD and a rough term for long-range fields (96 atoms): 1,447 s on 16 vCPUs (Intel Xeon).", "r²SCAN+rVV10 single points in our DFT code, with a search for lower electronic states, 3 runs (96 to 192 atoms): 951 to 3,167 s each on 16 vCPUs (AMD EPYC, Intel Xeon).", "r²SCAN+rVV10 relaxations and elastic bands of the clean wall in the defect's cell, in our DFT code, with starts or steps proposed by the learned potential PET-MAD (192 atoms): 2,774 s on 32 vCPUs (Intel Xeon).", "r²SCAN+rVV10 relaxations of the defect with the wall at one place, in our DFT code, with starts or steps proposed by the learned potential PET-MAD, 8 runs (192 atoms): 181 to 291 s each on 16 vCPUs (AMD EPYC, Intel Xeon).", "r²SCAN+rVV10 relaxations in our DFT code, where the defect's forms at the wall's places differed, from each other's: 13 s on 16 vCPUs (Intel Xeon).", "a search by the learned potential PET-MAD for forms of the defect with one anion moved far, and r²SCAN+rVV10 relaxations in our DFT code of any low ones, 8 runs: 82 to 176 s each on 16 vCPUs (AMD EPYC, Intel Xeon).", "r²SCAN+rVV10 elastic bands of one step of the wall, in our DFT code, with starts or steps proposed by the learned potential PET-MAD, 5 runs (192 atoms): 1,600 to 2,900 s each on 16 vCPUs (Intel Xeon).", "r²SCAN relaxation of the unit cell in our DFT code, with starts or steps proposed by the learned potential PET-MAD, and its Berry phases (12 atoms): 49 s on 8 vCPUs (AMD EPYC).", "r²SCAN single points in our DFT code, with a search for lower electronic states, 2 runs (192 atoms): 1,492 to 3,155 s each on 16 vCPUs (AMD EPYC, Intel Xeon).", "PBEsol relaxation of the unit cell in our DFT code, with starts or steps proposed by the learned potential PET-MAD, and its Berry phases (12 atoms): 51 s on 8 vCPUs (AMD EPYC).", "PBEsol single points in our DFT code, with a search for lower electronic states, 2 runs (192 atoms): 254 to 1,343 s each on 16 vCPUs (AMD EPYC, Intel Xeon).", "LDA relaxation of the unit cell in our DFT code, with starts or steps proposed by the learned potential PET-MAD, and its Berry phases (12 atoms): 42 s on 8 vCPUs (AMD EPYC).", "LDA single points in our DFT code, with a search for lower electronic states, 2 runs (192 atoms): 853 to 2,049 s each on 16 vCPUs (AMD EPYC, Intel Xeon).", "HSE06 relaxation of the unit cell in our DFT code, with starts or steps proposed by the learned potential PET-MAD (12 atoms): 51 s on 8 vCPUs (AMD EPYC).", "HSE06 single points in our DFT code, with a search for lower electronic states, 2 runs (192 atoms): 2,935 to 12,041 s each on 32 vCPUs (AMD EPYC, Intel Xeon)."]}